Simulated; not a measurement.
{"formula": "Li2B4O7", "space_group": "I4_1cd", "property": "the electronic and static permittivities, Born charges and optical vibrations at Γ", "method": {"name": "the dielectric response, starting from the crystal as relaxed in r²SCANh", "program": "our DFT code", "run_in": "r²SCANh", "as_run": ["Our DFT code calculated the response to a field and the vibrations at Γ by perturbation theory in r²SCANh, for the relaxed crystal. The force constants come from a coarser k-mesh than usual, and are corrected by the change that r²SCAN shows between the two."], "by_quantity": ["birefringence: r²SCANh, of the electrons alone, at long wavelengths; in size", "refractive index: r²SCANh, of the electrons alone, at long wavelengths"], "in_general": "Perturbation theory gives the electronic permittivity and, except in most magnets, the Born charges. Where it can't take the ground state's functional, another stands in. Harmonic vibrations give the ions' part. Against measurements, r²SCAN's electronic permittivity was typically 5% off (HSE06's 2%), at worst 31% high or 66% low, and the top frequency 3%. Across 120 crystals, r²SCAN's static permittivity was typically 4% off below 20, and 21% above. Our DFT code gives the electrons' response and force constants. A repeat uses VASP. Our own scripts take slopes where runs give only forces or Berry phases, impose symmetry and sum rules, find the modes, and apply Gonze and Lee's formulas."}, "notes": ["Our DFT code calculated the response to a field and the vibrations at Γ by perturbation theory in r²SCANh, for the relaxed crystal. The force constants come from a coarser k-mesh than usual, and are corrected by the change that r²SCAN shows between the two."], "structure": {"cell": {"a": 9.424, "c": 10.448}, "sites": [["Li", "16b", 0.1572, 0.1729, 0], ["B", "16b", 0.052, 0.1128, 0.741], ["B", "16b", 0.0852, 0.3317, 0.6094], ["O", "8a", 0, 0, 0.1616], ["O", "16b", 0.058, 0.344, 0.089], ["O", "16b", 0.0689, 0.1776, 0.3135], ["O", "16b", 0.1359, 0.2193, 0.6753]], "relaxed_in": "r²SCANh", "starting_structure": "a measured one from the Crystallography Open Database"}, "values": {"electronic_permittivity": 2.47, "static_permittivity": 6.1, "refractive_index": 1.571, "birefringence": 0.051, "lowest_optical_vibration_at_Γ_in_cm⁻¹": 100, "highest_vibration_at_Γ_without_the_longitudinal_shift_in_cm⁻¹": 1524, "highest_vibration_at_Γ_with_the_longitudinal_shift_in_cm⁻¹": 1524}, "notes_on_the_results": {"notes": ["Electronic permittivity ε∞, with the ions held: 2.52 in the plane of a and b and 2.36 along c, with a mean of 2.47. Well below the gap and above the vibrations, the mean gives a refractive index of 1.571, and the birefringence is 0.051, with the lower index for a field along c.", "Born charges in e, as means over directions, with their range over an element's sites: Li +1.12, B +2.05 to +2.38, O −1.62 to −1.56.", "Static permittivity, with the ions free and the cell held: 6.18 in the plane of a and b and 5.86 along c, with a mean of 6.07. Of the 3.60 that the ions add to the mean, 0.39 comes from the vibration at 215 cm⁻¹ (kinetic energy 59% Li and 40% O), 0.34 from that at 133 cm⁻¹ (75% O and 15% B) and 0.29 from that at 274 cm⁻¹ (46% O, 43% Li and 12% B). The polar vibrations' mean frequency, weighted by what each adds and taken over inverse squares, is 265 cm⁻¹.", "Optical vibrations at Γ, without the longitudinal shift, run from 100 to 1524 cm⁻¹, and number 153. The lowest one's kinetic energy is 70% O and 28% B, and the highest one's 68% B and 32% O. With the field that a long polar wave brings, the polar vibrations reach 1511 cm⁻¹ at most, so the highest frequency is still the 1524 of one that isn't polar."]}, "run_times": {"this_calculation": ["Our DFT code, r²SCANh DFPT Γ-point phonons with their ground state (52 atoms, 2×2×2 k-mesh): 90 min on 16 vCPUs (AMD EPYC).", "Our DFT code, r²SCAN DFPT Γ-point phonons with their ground state, 2 runs (52 atoms): 7.8 min (3×3×3 k-mesh) and 11 min (2×2×2 k-mesh) on 16 vCPUs.", "Our DFT code, r²SCANh single point (52 atoms, 2×2×2 k-mesh): 34 s on 16 vCPUs (AMD EPYC).", "Our DFT code, r²SCANh DFPT permittivity and Born charges with their ground state (52 atoms, 2×2×2 k-mesh): 10 min on 16 vCPUs (Intel Xeon).", "Together these used 32 vCPU-hours."]}}